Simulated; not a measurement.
{"step": "SiH2OCH(CH2N(CH3)2)(CH3)* → dmap* + SiH2*", "abbreviations": {"dmap": "1-dimethylamino-2-propoxide, C5H12NO"}, "face": "Ni(111)", "about": "Part of a network of reactions for the thermal atomic layer deposition of Ni on itself. The slab was cut from the crystal at rev-vdW-DF2's lattice (a = 3.497 Å), and is 6.1 Å thick, with its lowest 50% of atoms held. It's a magnet in rev-vdW-DF2, with up to 0.7 μB on an atom, and the learned potentials that proposed its structures take no spin. In rev-vdW-DF2's tests of this slab with Cl, CO and an adatom, a finer k-mesh than the energies' moved an energy of adsorption by up to 0.01 eV (0.8%), a wider cell (where the site was the same) by 0.007 eV (0.4%), and more held layers by 0.01 eV (0.6%), where the percentages are of those energies' mean size. r²SCAN+rVV10 makes the clean slab a stronger magnet than rev-vdW-DF2 does (0.81 μB an atom against 0.65), and can stand apart on it: counted from CH₄ and H₂, it puts a C atom 0.48 eV higher, against at most 0.13 on the pure metals without spin.", "method": "Plane-wave PAW DFT in our DFT code. rev-vdW-DF2 made the structures and vibrations, from starts that learned potentials proposed, and r²SCAN+rVV10, optB88-vdW and RPBE are single points on those structures. optB88-vdW is close kin to rev-vdW-DF2, so their agreement shows little, and RPBE has no dispersion, so it binds large fragments too weakly. A star marks what is adsorbed. Each fragment is alone in its cell on a clean face, where a film that grows is crowded and rough. Energies are electronic, with no zero-point energy unless they say so. The slab is Ni64, with its lowest 32 atoms held, in a cell of 0.85 nm² by 25 Å, with a dipole correction. Its k-mesh is 2×2 shifted for structures and 3×3 shifted for energies, which are extrapolated from a Gaussian smearing of 0.2 eV. Each energy had a search for lower electronic states. rev-vdW-DF2's also tested for a magnet, and the other methods have spin only where it found one. Wavenumbers are with the slab held still, so by the reduced mass the stretch of a bond to one of its atoms is too low, by up to about half where that atom is much the lighter. Reactants and products are each at their lowest found, and apart, from runs that aren't among those timed here. Atoms count as bonded within 1.22 times the sum of their covalent radii plus 0.1 Å, and hollows of different stacking aren't told apart.", "search": "The learned potential PET-MAD began 36 scans and 80 guesses with the bonds half made, and refined the lowest, which it also tried at 24 other places. Another learned potential climbed from 32 copies of the lowest tops. DFT tried 2 of the lowest paths, and a lower one may exist. Moves between sites and conformers are taken to be faster than the step. One calculator jumped between all these structures, which is the likely cause of any warning on its trajectory's energy.", "known_errors": ["Against 15 barriers of small molecules on Ru, Rh, Ir and NiAl, derived from measurements (three are those of functionals that match molecular beams, one of them RPBE), the mean absolute error was 0.41 eV (46% of the mean size) in rev-vdW-DF2, 0.50 (55%) in r²SCAN+rVV10, 0.35 (39%) in optB88-vdW and 0.16 (18%) in RPBE. On average rev-vdW-DF2 put the 7 from the gas 0.56 eV (77%) too low, the 5 splittings on the surface 0.29 eV (31%) too low and the 3 recombinations 0.28 eV (22%) too high. In rev-vdW-DF2, 29 differences between them of over 0.2 eV (0.87 on average) were 58% off, and 86% had the right sign. So rev-vdW-DF2 missed our pass mark (0.2 eV and 25%, with differences under 50% off and 85% right in sign). RPBE met it. Trends between faces are barely tested. No measured case had a halogen, a precursor or a large ligand, or was on Mo or a silicide.", "A random 162 steps were searched again on PET-MAD alone, about three times as hard and from another seed. In rev-vdW-DF2 its top was over 0.1 eV lower (about 14% of a typical barrier) in 24, and that much higher in 11. Only 10 of the lower ones were converged saddles that lead to the products, and those were at most 0.5 eV lower.", "As a test of the program alone, VASP made r²SCAN+rVV10 single points on the same structures for 1099 steps of smaller fragments without spin. Its barriers differed from our DFT code's by a mean 0.004 eV (0.6% of their mean size), and by at most 0.03."], "outcome": "The top is a saddle that was converged on DFT's forces, with a negative curvature along its mode. DFT relaxations from its two sides gave the structures before and after it. Those could stop at 0.05 eV/Å, so either may be a shelf and no true minimum.", "top_above_the_reactants_eV": {"rev-vdW-DF2": 0.86, "r²SCAN+rVV10": 0.79, "optB88-vdW": 0.81, "RPBE": 1.07, "range": "0.28 eV, 32% of their mean size (0.07 eV without RPBE)"}, "reaction_energy_eV": {"rev-vdW-DF2": 0.14, "r²SCAN+rVV10": -0.08, "optB88-vdW": 0.12, "RPBE": 0.4, "range": "0.48 eV, 259% of their mean size (0.22 eV without RPBE)", "signs": "differ"}, "rates": {"about": "By transition-state theory, at kT/h over the highest in free energy of the top and the two sides, with no tunnelling, diffusion or count of equivalent paths. Where two fragments meet, a constant is per site, and is to be multiplied by both coverages. The adsorbate's atoms vibrate harmonically on a rigid slab, with imaginary modes and those under 50 cm⁻¹ raised to that, which understates the entropy of what is loosely bound.", "°C": [200, 300, 400], "forward": {"rev-vdW-DF2_zero_point_change_to_the_top_eV": -0.03, "rev-vdW-DF2_prefactor_over_the_top_at_300_°C_per_s": "5.5e+12", "log10_rate_constant_per_s": {"rev-vdW-DF2": [3.8, 5.4, 6.6], "r²SCAN+rVV10": [4.6, 6.1, 7.1], "optB88-vdW": [4.4, 5.9, 7.0], "RPBE": [1.6, 3.6, 5.0], "range": [3.0, 2.5, 2.1], "range_without_RPBE": [0.8, 0.7, 0.5]}}, "backward": {"rev-vdW-DF2_zero_point_change_to_the_top_eV": -0.02, "rev-vdW-DF2_prefactor_over_the_top_at_300_°C_per_s": "5.8e+12", "log10_rate_constant_per_s": {"rev-vdW-DF2": [5.3, 6.6, 7.5], "r²SCAN+rVV10": [3.7, 5.3, 6.4], "optB88-vdW": [5.6, 6.9, 7.8], "RPBE": [5.8, 7.0, 7.9], "range": [2.1, 1.7, 1.5], "range_without_RPBE": [1.9, 1.6, 1.4]}}}, "in_rev-vdW-DF2": {"apart": {"SiH2OCH(CH2N(CH3)2)(CH3)*": "N to 1 Ni; Si to 3 Ni; H to 1 Ni (×2)", "dmap*": "O to 3 Ni; N to 1 Ni", "SiH2*": "Si to 3 Ni; H to 1 Ni"}, "along_the_path": {"before": {"eV_against_the_top_on_the_structures_mesh": -0.63, "parting_O19–Si20_Å": 1.71, "bonded": "N to 1 Ni; O to 1 Ni; Si to 3 Ni; H to 1 Ni"}, "top": {"eV_against_the_top_on_the_structures_mesh": 0.0, "parting_O19–Si20_Å": 2.38, "bonded": "N to 1 Ni; O to 2 Ni; Si to 3 Ni; H to 1 Ni"}, "after": {"eV_against_the_top_on_the_structures_mesh": -0.19, "parting_O19–Si20_Å": 3.26, "bonded": "N to 1 Ni; O to 2 Ni; Si to 3 Ni; H to 1 Ni"}}, "at_the_top": {"bonds_to_the_slab_Å": {"N10–Ni(s)": [2.16], "O19–Ni(s)": [1.97, 2.18], "Si20–Ni(s)": [2.15, 2.21, 2.37], "H21–Ni(s)": [1.58]}, "own_bonds_Å": {"C1–C5": 1.52, "C5–C7": 1.53, "C7–N10": 1.49, "N10–C11": 1.48, "N10–C15": 1.49, "C5–O19": 1.44, "Si20–H21": 1.72, "Si20–H22": 1.5}, "bader_charge_e": -0.05, "bader_charges_e": {"C1": 0.02, "C5": 0.47, "C7": 0.28, "N10": -0.91, "C11": 0.28, "C15": 0.27, "O19": -1.05, "Si20": 1.53}, "work_function_eV": {"clean": 5.33, "with_it": 3.72}, "d_band_centre_of_the_bonded_atoms_when_clean_eV": -1.46, "moment_of_the_cell_μB": {"clean": 41.45, "with_it": 40.35}, "largest_move_of_a_slab_atom_Å": 0.28, "wavenumbers_cm-1": "169i 70 74 82 130 155 167 204 208 217 235 272 284 316 344 360 410 440 446 461 495 522 532 593 817 827 898 900 954 971 992 1032 1071 1077 1105 1137 1154 1205 1257 1276 1298 1347 1357 1378 1400 1413 1419 1424 1431 1434 1443 1443 1571 2086 2786 2869 2871 2878 2936 2964 2975 2977 3002 3002 3016 3019", "structure_Å": "C1 0.00 0.00 3.90; H2 -0.41 -0.90 4.38; H3 1.02 -0.22 3.55; H4 0.05 0.80 4.65; C5 -0.86 0.42 2.72; H6 -0.44 1.35 2.29; C7 -2.32 0.66 3.12; H8 -2.38 0.85 4.21; H9 -2.90 -0.25 2.91; N10 -3.02 1.80 2.45; C11 -2.45 3.07 2.95; H12 -2.54 3.12 4.05; H13 -3.01 3.91 2.50; H14 -1.40 3.17 2.65; C15 -4.44 1.74 2.90; H16 -4.99 2.59 2.47; H17 -4.90 0.80 2.55; H18 -4.49 1.79 4.00; O19 -0.78 -0.59 1.70; Si20 -1.57 -2.83 1.66; H21 -3.19 -2.24 1.65; H22 -1.43 -2.97 3.15; Ni(s) -3.00 1.80 0.28; Ni(s) -1.76 -0.31 0.02; Ni(s) 0.69 -0.34 0.12; Ni(s) -3.08 -2.44 0.09; Ni(s) -1.74 -4.60 0.10; Ni(s) -0.42 -2.55 -0.14"}}, "run_times": ["a search for a fragment's poses with the learned potential PET-MAD (86 atoms): 918 s on 16 vCPUs (AMD EPYC).", "a search for a step's saddles with the learned potential PET-MAD (86 atoms): 3,722 s on 16 vCPUs (Intel Xeon).", "rev-vdW-DF2 search for a saddle and its ends in our DFT code, with the learned potential PET-MAD choosing the steps (86 atoms): 945 s on 16 vCPUs (AMD EPYC).", "rev-vdW-DF2 relaxation of a slab in our DFT code (64 atoms): 78 s on 16 vCPUs (AMD EPYC).", "rev-vdW-DF2 single point on a slab in our DFT code, with a search for lower electronic states, 3 runs (64 to 86 atoms): 123 to 237 s each on 16 vCPUs (AMD EPYC, Intel Xeon).", "r²SCAN+rVV10 single point on a slab in our DFT code, with a search for lower electronic states, 2 runs (64 to 86 atoms): 859 to 1,611 s each on 16 vCPUs (AMD EPYC, Intel Xeon).", "optB88-vdW single point on a slab in our DFT code, with a search for lower electronic states, 2 runs (64 to 86 atoms): 275 to 463 s each on 16 vCPUs (Intel Xeon).", "RPBE single point on a slab in our DFT code, with a search for lower electronic states, 2 runs (64 to 86 atoms): 163 to 187 s each on 16 vCPUs (AMD EPYC, Intel Xeon).", "searches for saddles and their ends with a learned potential, and not DFT (86 atoms): 19 s on one shared H100.", "rev-vdW-DF2 force constants of an adsorbate by finite differences in our DFT code, 4 runs (86 atoms): 781 to 1,951 s each on 16 vCPUs (AMD EPYC, Intel Xeon)."]}